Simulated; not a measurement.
{"formula": "TlAuVCl6", "space_group": "P1", "property": "refractive index and optical absorption", "method": {"name": "r²SCAN+U+rVV10 by independent particles, moved to HSE06's gap, without excitons, local fields, phonons or spin–orbit coupling", "program": "dft", "known_error": "We have no test on magnets, and in our tests on 54 other crystals with direct gaps over 1.2 eV, it missed the refractive index measured below the gap by 3% on average."}, "notes": ["In a magnet one shift for all transitions is crude, and those within an ion's own shell, which colour many such crystals, are missing. If p, d or f levels of Tl and Au form a band edge, spin–orbit coupling mixes them, which can brighten a weak or forbidden transition, though not one that parity forbids.", "Spin–orbit coupling, which is left out, narrows the band gap by an estimated 0.09 eV, and may move the onsets by as much.", "HSE06 can hold up moments and open a false gap in a compound that is really a metal, as many with one d electron or a mixed valence are.", "The onsets share the error of HSE06's gap. In our tests on 44 magnetic insulators of 3d metals, HSE06 missed the measured gap, mostly an edge of absorption, by 0.7 eV on average, and was usually too wide.", "Coordinates of k are in the reciprocal axes of the conventional cell.", "The remaining notes are on the crystal's structure and ground state.", "In our tests on five chlorides and bromides, the gap in r²SCAN with a U was up to 1.5 eV too narrow.", "r²SCAN+U+rVV10 can choose the wrong magnetic order, or give one to a crystal that really has none.", "A U can give moments to a compound with one d electron that really has none, as it does the metal SrVO₃, and VO₂, whose ions really pair."], "caution": "The crystal's structure or ground state is in some doubt; see the notes after the results.", "structure": {"cell": {"a": 6.495, "b": 6.685, "c": 6.775, "alpha": 122.1, "beta": 99.35, "gamma": 97.19}, "sites": [["Tl", "1a", 0, 0, 0], ["Au", "1a", 0.0928, 0.277, 0.7688], ["V", "1a", 0.655, 0.5592, 0.2996], ["Cl", "1a", 0.306, 0.6216, 0.1235], ["Cl", "1a", 0.4883, 0.1929, 0.2044], ["Cl", "1a", 0.5533, 0.773, 0.6363], ["Cl", "1a", 0.7001, 0.4263, -0.0642], ["Cl", "1a", 0.8622, 0.9644, 0.4019], ["Cl", "1a", 0.9742, 0.5369, 0.4722]], "relaxed_in": "r²SCAN+U+rVV10 (U = 1 eV on V)", "starting_structure": "a calculated one from the Alexandria database"}, "values": {"refractive_index_at_long_wavelengths": 2.23, "electronic_permittivity": 4.99, "refractive_index_at_589_nm": 2.27, "refractive_index_at_589_nm_by_polarisation": {"at 65° from a": 2.12, "at 26° from b": 2.15, "at 38° from a": 2.54}, "birefringence_at_long_wavelengths": 0.353, "birefringence_at_589_nm": 0.411, "abbe_number": null, "onset_of_direct_absorption_at_1_per_μm_eV": 1.81, "onset_above_band_gap_eV": 0.14, "onset_of_direct_absorption_at_10_per_μm_eV": 1.86, "direct_absorption_at_589_nm_per_μm": 8.8, "efficiency_of_an_ideal_solar_cell_0.5_μm_thick_by_direct_absorption_percent": 24.4}, "ground_state": {"method": "r²SCAN+U+rVV10", "program": "dft", "energy_above_hull_meV_per_atom": 106, "magnetic_order": "ferromagnetic", "kind_of_order_is_decided_in_this_method": false}, "notes_on_the_results": {"notes": ["Every transition is moved up by 0.90 eV, which makes the least direct gap 1.81 eV, as in HSE06. The band gap in HSE06 is 1.68 eV, and without phonons nothing is absorbed between the two.", "The transition across r²SCAN+U+rVV10's least direct gap, at the zone-boundary point k = (0.5, 0, −0.5), is weak: its Kane energy 2|p|²/m is 0.15 eV, as a mean over polarisations. The first transition at that point whose mean Kane energy is 1 eV or more lies 2.96 eV higher. But absorption is strong just above that gap, so the transition across the least direct gap doesn't describe the edge.", "The polarisations' onsets lie close together: their spread, from where one reaches 1 per μm to where all do, is 0.05 eV.", "Up to 9 eV, the mean ε₂, smoothed by 0.1 eV, has peaks of 2.6 at 2.0 eV, 2.6 at 3.2 eV, 3.5 at 5.2 eV and 5.0 at 7.3 eV.", "Light of 589 nm lies above the direct gap, so the index there is the real part of a complex one, which we haven't tested and which can change fast with the wavelength. The mean index doesn't rise from 656 nm to 486, where it is 2.70 and 2.28, so it has no Abbe number.", "Sunlight (AM1.5G) offers 23.2 mA/cm² above the band gap of 1.68 eV, of which a film 500 nm thick on a mirror, with no reflection at its front, absorbs 19.4 by direct transitions. With only the radiative loss of a perfect absorber with that gap, a film's efficiency would be 24.4%.", "The remaining notes are on the crystal's structure and ground state.", "The crystal's relaxation moved far from the starting structure.", "The magnetic order is undecided, since the lowest states are too close to rank with confidence.", "The gap depends on the order: in r²SCAN+U+rVV10 and on the same k-points, another state, with opposed spins and no net moment, has a gap that is 0.16 eV wider."]}, "run_times": {"this_property": ["HSE06 single point with band energies (9 atoms, 36 k-points, bands at 8 k-points, spin-polarised): 65 s on 16 vCPUs (Intel Xeon).", "r²SCAN+U+rVV10 single point with independent-particle optics (9 atoms, 180 k-points, 93 bands, k·p interpolation between the k-points, spin-polarised): 2.6 min on 16 vCPUs (Intel Xeon).", "r²SCAN+U+rVV10 single point with independent-particle optics (9 atoms, 180 k-points, 1 k-point for the optics, 20 empty bands, spin-polarised): 2.2 min on 16 vCPUs (Intel Xeon).", "Together these used 94 vCPU-minutes."]}}